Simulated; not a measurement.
{"formula": "Ta3Au", "space_group": "Pm-3n", "property": "Bader charges", "method": {"name": "r²SCAN, with Bader's analysis of the density", "program": "our DFT code", "known_error": "In our tests on over 100 crystals, our DFT code's and VASP's mean charges of an element differed by 0.01 e in the median, and by about 0.3 e at most, in perchlorates, where our DFT code's match a calculation with all the electrons."}, "notes": ["A Bader charge is not an oxidation state: in a salt it's usually smaller, and in an alloy it also counts how the atoms share the space.", "Our own script averages the atoms' charges, and gives any maximum of the density on a bond between two like atoms of a non-metal or metalloid to those atoms.", "Electrons between the atoms, as in an electride, count as an atom's unless the density has a maximum there.", "The values leave out spin–orbit coupling."], "caution": "The crystal's structure or ground state is in some doubt; see the notes after the results.", "values": {"mean_charges_e": {"Ta": 0.6, "Au": -1.81}, "mean_basin_volumes_Å3": {"Ta": 16.2, "Au": 22.1}}, "structure": {"cell": {"a": 5.21}, "sites": [["Ta", "6c", 0.25, 0, 0.5], ["Au", "2a", 0, 0, 0]], "relaxed_in": "r²SCAN", "starting_structure": "a measured one from the Crystallography Open Database"}, "ground_state": {"method": "r²SCAN", "program": "our DFT code", "energy_above_hull_meV_per_atom": 54, "magnetic_order": "ferromagnetic", "kind_of_order_is_decided_in_this_method": false}, "notes_on_the_results": {"notes": ["The remaining notes are on the crystal's structure and ground state.", "The magnetic order is undecided, since the lowest states are too close to rank with confidence. DFT often gives a metal weak moments that the real one lacks, so this one's may not be real."]}, "run_times": {"this_property": ["Our DFT code, r²SCAN single point with Bader charges (8 atoms, 686 k-points, spin-polarised): 55 s on 4 vCPUs (AMD EPYC)."]}}